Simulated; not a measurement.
{"formula": "BiInSe2", "space_group": "C2/m", "property": "Bader charges", "method": {"name": "r²SCAN+rVV10, with Bader's analysis of the density", "program": "our DFT code", "known_error": "In our tests on over 100 crystals, our DFT code's and VASP's mean charges of an element differed by 0.01 e in the median, and by about 0.3 e at most, in perchlorates, where our DFT code's match a calculation with all the electrons."}, "notes": ["A Bader charge is not an oxidation state: in a salt it's usually smaller, and in an alloy it also counts how the atoms share the space.", "Our own script averages the atoms' charges, and gives any maximum of the density on a bond between two like atoms of a non-metal or metalloid to those atoms.", "Electrons between the atoms, as in an electride, count as an atom's unless the density has a maximum there.", "The values leave out spin–orbit coupling."], "values": {"mean_charges_e": {"Bi": 0.43, "In": 1.24, "Se": -0.83}, "mean_basin_volumes_Å3": {"Bi": 38.6, "In": 16.8, "Se": 32.6}}, "structure": {"cell": {"a": 17.454, "b": 4.116, "c": 6.714, "beta": 90.51}, "sites": [["Bi", "4i", 0.247, 0, 0.6695], ["In", "2a", 0, 0, 0], ["In", "2d", 0, 0.5, 0.5], ["Se", "4i", 0.0865, 0, 0.6612], ["Se", "4i", 0.4141, 0, 0.8302]], "relaxed_in": "r²SCAN+rVV10", "starting_structure": "a calculated one from the Alexandria database"}, "ground_state": {"method": "r²SCAN+rVV10", "program": "our DFT code", "energy_above_hull_meV_per_atom": 42, "magnetic_order": "none"}, "notes_on_the_results": {"notes": ["The remaining notes are on the crystal's structure and ground state.", "Spin–orbit coupling takes the ground state's density of states at the Fermi level from 0.02 to 0.04 per eV per atom."]}, "run_times": {"this_property": ["Our DFT code, r²SCAN+rVV10 single point with Bader charges (8 atoms, 162 k-points): 29 s on 4 vCPUs (AMD EPYC)."]}}